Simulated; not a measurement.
{"formula": "Y2AlCrO6", "space_group": "P2_1/c", "property": "Bader charges", "method": {"name": "r²SCAN+U (U = 1 eV on Cr), with Bader's analysis of the density", "program": "our DFT code", "known_error": "In our tests on over 100 crystals, our DFT code's and VASP's mean charges of an element differed by 0.01 e in the median, and by about 0.3 e at most, in perchlorates, where our DFT code's match a calculation with all the electrons."}, "notes": ["A Bader charge is not an oxidation state: in a salt it's usually smaller, and in an alloy it also counts how the atoms share the space.", "Our own script averages the atoms' charges, and gives any maximum of the density on a bond between two like atoms of a non-metal or metalloid to those atoms.", "The remaining notes are on the crystal's structure and ground state.", "In our tests on oxides, the gap in r²SCAN with a U missed measured ones by 0.5 eV on average, and was about as often too wide as too narrow.", "r²SCAN+U can choose the wrong magnetic order, or give one to a crystal that really has none."], "caution": "The crystal's structure or ground state is in some doubt; see the notes after the results.", "values": {"mean_charges_e": {"Y": 2.24, "Al": 2.59, "Cr": 1.85, "O": -1.48}, "mean_basin_volumes_Å3": {"Y": 11.8, "Al": 3.1, "Cr": 7.4, "O": 11.9}}, "structure": {"cell": {"a": 5.217, "b": 5.436, "c": 9.102, "beta": 124.91}, "sites": [["Y", "4e", 0.265, 0.0611, 0.75], ["Al", "2a", 0, 0, 0], ["Cr", "2d", 0.5, 0, 0.5], ["O", "4e", 0.1481, 0.0293, 0.2442], ["O", "4e", 0.2447, 0.7068, 0.051], ["O", "4e", 0.3443, 0.1963, 0.049]], "relaxed_in": "r²SCAN+U (U = 1 eV on Cr)", "starting_structure": "a calculated one from the Open Quantum Materials Database"}, "ground_state": {"method": "r²SCAN+U", "program": "our DFT code", "energy_above_hull_meV_per_atom": 3, "magnetic_order": "antiferromagnetic", "kind_of_order_is_decided_in_this_method": false}, "notes_on_the_results": {"notes": ["The remaining notes are on the crystal's structure and ground state.", "The magnetic order is undecided, since the lowest states are too close to rank with confidence.", "The gap depends on the order: in r²SCAN+U and on the same k-points, another state, with a net moment of 3.0 μB per formula unit, has a gap that is 0.23 eV narrower."]}, "run_times": {"this_property": ["Our DFT code, r²SCAN+U single point with Bader charges (40 atoms, 96 k-points, spin-polarised): 73 s on 16 vCPUs (AMD EPYC)."]}}